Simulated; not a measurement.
{"formula": "Cs2CeI4Cl2", "space_group": "C2/m", "property": "effective masses", "method": {"name": "r²SCAN+rVV10 without spin–orbit coupling or phonons, as the bare bands' conductivity masses, averaged over each edge's carriers at 300 K", "program": "The DFT code and BoltzTraP2 26.3.1"}, "notes": ["A carrier's mass is the harmonic mean over directions.", "The distance to the next band is the least at one k-point, among the states within 0.1 eV of the edge.", "A density-of-states mass gives the effective density of states at 300 K, and can lie under the conductivity mass where a band isn't parabolic.", "Spin–orbit coupling on its heavy atoms can change the masses markedly.", "Values are capped at 50 mₑ. A heavier mass is only rough, and the interpolation's noise can make it far too light.", "Coordinates of k are in the reciprocal axes of the conventional cell.", "The remaining notes are on the crystal's structure and ground state.", "With spin–orbit coupling a gap in r²SCAN+rVV10 is usually too narrow, so it needn't be nearer the real one than the gap without."], "caution": "Some of these results are doubtful; see the notes after them.", "structure": {"cell": {"a": 13.465, "b": 8.322, "c": 6.696, "beta": 98.13}, "sites": [["Cs", "4i", 0.3408, 0, 0.7054], ["Ce", "2a", 0, 0, 0], ["I", "8j", 0.1031, 0.2571, 0.7839], ["Cl", "4i", 0.1507, 0, 0.288]], "relaxed_in": "r²SCAN+rVV10", "starting_structure": "a calculated one, made by putting other elements into a structure from the Materials Project or the Crystallography Open Database and relaxing it with the learned potential PET-OMat"}, "values": {"electron_mass_mₑ": "over 50", "electron_masses_by_direction_mₑ": {"along c": "over 50", "along b": "over 50", "normal to the bc plane": "over 50"}, "electron_density_of_states_mass_mₑ": 34, "effective_density_of_conduction_states_at_300_K_per_cm3": 5.1e+21, "conduction_bottom_at": "zone-boundary point k = (1, 0, −0.5)", "distance_to_the_next_conduction_band_eV": 0.13, "hole_mass_mₑ": 1.9, "hole_masses_by_direction_mₑ": {"along b": 0.7, "at 6° from a": 12, "at 6° from the normal to the ab plane": 35}, "hole_density_of_states_mass_mₑ": 5.5, "effective_density_of_valence_states_at_300_K_per_cm3": 3.2e+20, "valence_top_at": "Γ", "distance_to_the_next_valence_band_eV": 0.07}, "ground_state": {"method": "r²SCAN+rVV10", "program": "dft", "energy_above_hull_meV_per_atom": 37, "magnetic_order": "none"}, "notes_on_the_results": {"notes": ["The conduction band comes within 0.02 eV of its bottom at Γ too.", "Electrons, whose edge lies at the zone-boundary point k = (1, 0, −0.5): 3300 mₑ along c, 6000 along b and 37000 normal to the bc plane, with a harmonic mean of 6100. Their band comes within 0.02 eV of that edge at Γ, where the gap counts as direct. Their density-of-states mass, with all bands and valleys, is 34.4 mₑ. At the edge's own wavevector, the next band lies 0.16 eV higher. Among the states within 0.1 eV of the edge, that vertical distance falls to about 0.13 eV.", "HSE06 puts the conduction bottom at zone-boundary point k = (0.5, 0.5, 0), so the electrons' masses may differ from these.", "With spin–orbit coupling the valence top is at a point near k = (0.33, 0, 0.29), so the holes' masses may differ from these.", "The gap of these bands, 0.97 eV, is well under HSE06's with spin–orbit coupling, 1.65, so their edges may be other states than the real ones, or have other shapes.", "The conduction band may be cerium's 4f, which r²SCAN misplaces.", "The remaining notes are on the crystal's structure and ground state.", "At its size, the gap in r²SCAN+rVV10 is typically 20 to 40% too narrow, by our tests, and can be under half the real one."], "on_the_method": {"known_error": "We have no test on bands as narrow as its electrons', whose masses depend strongly on the functional, and whose real carriers often hop as small polarons."}}, "run_times": {"this_property": ["r²SCAN+rVV10 single point with band energies, 5 runs (9 atoms, 72 k-points): from 12 s (bands at 254 k-points) to 35 s (bands at 289 k-points) on 16 vCPUs, summing to 1.8 min.", "r²SCAN+rVV10 single point with band energies (9 atoms, 72 k-points, bands at 1 k-point): 28 s on 4 vCPUs (Intel Xeon).", "BoltzTraP2, band interpolation and Boltzmann transport (9 atoms, 11 bands, 553 irreducible k-points): 6 s on 4 vCPUs (AMD EPYC).", "Together these used 31 vCPU-minutes."]}}